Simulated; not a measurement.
{"title": "Next cycle's ligand exchange, on β-Si₃N₄(0001) with 6.0 NH₂ and 6.0 NH per nm²: first TaCl₅ binds at N–H and loses Cl as HCl; then NH₃ replaces the grafted group's Cl with NH₂, releasing HCl (four times); and in this step Si₂Cl₆ binds at the grafted group's N–H and loses Cl as HCl", "sort": "next cycle's ligand exchange", "process": "Steps of this sort occur in a precursor's half-cycle of atomic layer deposition. These molecules and this surface are one of many combinations that were calculated for comparison, and need not be a working process.", "equation": "Ta–N–H* + Si₂Cl₆ → Ta–N–Si(SiCl₃)Cl₂* + HCl", "notation": "A star marks what is bound to the surface. The atoms before a grafted atom count the surface's hydrogens that its ligands have taken, and it may be bonded to more. SiCl₃ is trichlorosilyl.", "surface": "β-Si₃N₄(0001) with 6.0 NH₂ and 6.0 NH per nm², carrying the product of N–H* + TaCl₅ → N–TaCl₄* + HCl, and then of N–TaCl₄* + NH₃ → N–TaCl₃(NH₂)* + HCl, and then of N–TaCl₃(NH₂)* + NH₃ → N–TaCl₂(NH₂)₂* + HCl, and then of N–TaCl₂(NH₂)₂* + NH₃ → N–TaCl(NH₂)₃* + HCl, and then of N–TaCl(NH₂)₃* + NH₃ → N–Ta(NH₂)₄* + HCl. Its Ta atom is bonded to one NH of the face's own", "molecules": ["TaCl₅, tantalum pentachloride", "NH₃, ammonia", "Si₂Cl₆, hexachlorodisilane (HCDS)", "HCl, hydrogen chloride"], "series": [{"series": "on β-Si₃N₄(0001) with 6.0 NH₂ and 6.0 NH per nm²: first TaCl₅ binds at N–H and loses Cl as HCl; then NH₃ replaces the grafted group's Cl with NH₂, releasing HCl (four times); and in this step a precursor of Si binds at the grafted group's N–H and loses Cl as HCl", "what_changes": "the rest of the precursor", "here": "Si₂Cl₆"}, {"series": "on β-Si₃N₄(0001) with 6.0 NH₂ and 6.0 NH per nm², at a grafted M–NH₂: Si₂Cl₆ binds at N–H and loses Cl as HCl", "what_changes": "the hydroxide or amide that is grafted beneath", "here": "Ta(NH₂)₄"}], "method": {"slab": "The slab was cut from the bulk crystal, with five atomic planes. Its lowest layers are held at the bulk's places, and their cut bonds are capped with H. Its top was annealed with the learned potential PET-MAD-S 1.6, and r²SCAN+rVV10 then chose among several forms. The cell has r²SCAN+rVV10's own lattice constants. The crystal's own narrow channels run straight through the slab, to its held back. For this record DFT relaxed all but the 60 held atoms of the slab's 171 (TaSi₄₅N₇₃H₅₂), in a periodic cell of 13.16 by 13.16 Å at 120° (1.50 nm²) that is 27.5 Å high. Any DFT that went into making the slab beforehand, as for its lattice constants, was done in our DFT code, another plane-wave PAW code.", "dft": "Plane-wave PAW DFT in VASP 6.6.1, with a cutoff of 500 eV, the Γ point alone, Gaussian smearing of 0.01 eV and a dipole correction. Each gas is one molecule in a box, at the same cutoff. The PAW datasets are VASP's Cl_h, H_GW, N_GW_new, Si and Ta_sv_GW, whose projectors are applied in real space on slabs. Structures were converged on r²SCAN+rVV10's own forces, to 0.03 eV/Å unless a doubt says otherwise, by our optimiser, in which a learned potential only chooses the next point. Each energy is then a single point from a fresh start, with its total moment held at a whole number. Where a closed shell on a slab had orbitals that polarise easily, or a narrow gap, a start with opposed moments was tried too, and a triplet if that won, if the gap was narrow or, in r²SCAN+rVV10, if one atom had filled and empty levels close together. A molecule with a small gap was tried at other total moments. Other methods began from r²SCAN+rVV10's moments, and on a slab kept an open shell's total. The lowest state is given, and that search can miss a lower one. The values in HSE06-D3(BJ), rev-vdW-DF2 and RPBE are such single points on r²SCAN+rVV10's structures, and not those methods' own minima or saddles. RPBE has no dispersion term, so can put a state that dispersion binds, as it does a large adsorbed molecule, far too high. Short launches in RPBE start each run, seed its spins, and print the charges of r²SCAN+rVV10's orbitals, which they then hold still. Their energies and forces, of which VASP can warn, aren't used.", "search": "Paths were searched with the potential PET-MAD (PET-MAD-S 1.6, learned from r²SCAN without spin), with D3(BJ) added. From 24 choices of reacting atoms it relaxed 224 poses with the bonds half made, tried to climb from 33 of them to saddles, and drove the bonds from 20 other starts, and found 26 paths, repeats included. The choices were of these sorts: at an NH₂ bonded to one Ta, with that group's own hydrogen; at an NH₂ bonded to one Ta, with the proton brought to an NH₂ bonded to one Ta; at an NH₂ bonded to one Ta, with the proton brought to an NH bonded to one Si and one Ta. A second learned potential made 186 further searches for saddles and relaxed 200 poses of the adsorbed gas. The path that is given began as the second potential's proposal. One of the lowest paths was then tried in DFT. Each saddle has a negative curvature in DFT, and was followed down on both sides. A lower path, or another reaction altogether, may exist. Any barrier between the gas and the path's start wasn't searched for in DFT.", "zero_point_terms": "They are harmonic, from the vibrations of 12 atoms at and around the reacting bonds, with all the others held. Each is for r²SCAN+rVV10's own states, and needn't suit a method whose value is between others. DFT's are from central differences of 0.03 Å, which soften the turning of an X–H, so that a free H₂'s or HF's reads up to about 200i cm⁻¹. "}, "known_errors": ["This sort of step missed our check against measurements. Against 4 measured apparent activation energies, of silanes with silica's OH and of water with Al–CH₃, with zero-point terms added, r²SCAN+rVV10 was off by 0.27 eV on average (31% of their mean size), and too low in 2. On the same structures the error was 0.26 eV (30%) in HSE06-D3(BJ), 0.28 eV (33%) in rev-vdW-DF2, 0.48 eV (56%) in RPBE. Of 5 differences over 0.3 eV between those cases, r²SCAN+rVV10 had the right sign in 3, and was off by 0.45 eV (55%) on average. One reference was measured in supercritical CO₂, and one is our slope through two measured rates. No barrier of a metal precursor, or on a nitride, was checked. As a rough test of energies, one molecule's ligand exchanges in r²SCAN+rVV10 released this share of a whole cycle's measured heat, which includes the film's condensation: 72% for Al₂O₃. These checks, and any counts of repeated searches, are from calculations in our DFT code, another code. On our DFT code's structures for 81 cases, VASP's barriers and energies differed from that code's by a mean 0.016 eV in r²SCAN+rVV10 (1.4% of their mean size), by 0.009 eV or less in HSE06-D3(BJ) and RPBE (under 1%), and by 0.031 eV in rev-vdW-DF2 (3%). In the 38 quickest of 64 cases that were repeated whole, r²SCAN+rVV10's values differed by a median 0.013 eV (1%). But three of those searches ended with another path or site, and had values up to fourfold, or 1.5 eV, apart.", "In 97 random steps of this kind, searched with one potential, a second search with twice the tries found a path more than 0.1 eV lower, or one with no barrier, in 16, where barriers averaged 0.9 eV. Three slower ones hadn't ended, and neither search can find a mechanism that wasn't among its routes.", "In our DFT code, a finer k-mesh moved barriers and reaction energies by under 0.01 eV on average (under 1%), and by 0.17 eV at most.", "Energies are electronic ones, extrapolated to no smearing, with no zero-point, thermal or entropy terms and no spin–orbit coupling. They hold for this slab and coverage, and the slab's size wasn't varied for this case."], "doubts": ["Some of these results are doubtful; see the notes after them."], "reacting_bonds": {"site_and_mechanism": "at an NH₂ bonded to one Ta, with that group's own hydrogen", "bonds_to_form": ["Si172–N163"], "bonds_to_break": ["N163–H165", "Si172–Cl178"], "pairs_that_the_search_drew_together": ["H165–Cl178"]}, "outcome": "Two saddles were found on the path. The path's largest rise is from the adsorbed complex to the products apart.", "values": [{"quantity": "barrier", "definition": "The energy of saddle 1 less that of the adsorbed complex. It's the path's largest rise from a minimum to a later saddle. The path itself starts 1.09 eV above the latter, and no barrier between those two was calculated.", "eV": null}, {"quantity": "saddle's energy from the gas", "definition": "The energy of saddle 1 less that of the reactants apart. It's negative where the saddle lies below the gas's level.", "eV": {"r²SCAN+rVV10": -0.46, "HSE06-D3(BJ)": -0.53, "rev-vdW-DF2": -0.37, "RPBE": 0.75}, "agreement": "The slab's 3 methods with dispersion agree on the sign, and span 0.16 eV, or 35% of r²SCAN+rVV10's value. RPBE, without dispersion, has the opposite sign to r²SCAN+rVV10.", "zero_point_term_to_add_eV": {"r²SCAN+rVV10": 0.04}}, {"quantity": "reverse barrier, with further reactions", "definition": "The energy of saddle 1 less that of the path's end. It's the largest such rise on the way back from the path's end. It isn't that of the equation as written, since other bonds have changed too (in the path's end, N160–H165 formed).", "eV": {"r²SCAN+rVV10": 1.05, "HSE06-D3(BJ)": 1.09, "rev-vdW-DF2": 1.01, "RPBE": 0.78}, "agreement": "The slab's 3 methods with dispersion span 0.08 eV, or 8% of r²SCAN+rVV10's value.", "zero_point_term_to_add_eV": {"r²SCAN+rVV10": -0.01}}, {"quantity": "largest rise", "definition": "Each method's own largest rise from one state to a later one, between the reactants and the products, among the states that it calculated. In r²SCAN+rVV10 it's from the adsorbed complex to the products apart.", "eV": null}, {"quantity": "adsorption energy", "definition": "The energy of the adsorbed complex less that of the reactants apart. It's negative where the gas binds. In that state N163–Si172 formed already, though none of the step's bonds has parted. Only places near the reacting sites were searched.", "eV": {"r²SCAN+rVV10": -1.58, "HSE06-D3(BJ)": -1.7, "rev-vdW-DF2": -1.47, "RPBE": -0.08}, "agreement": "The slab's 3 methods with dispersion agree on the sign, and span 0.23 eV, or 15% of r²SCAN+rVV10's value. RPBE, without dispersion, has the same sign as r²SCAN+rVV10.", "zero_point_term_to_add_eV": {"r²SCAN+rVV10": 0.08}}, {"quantity": "reaction energy", "definition": "The energy of the products apart less that of the reactants apart. It's negative where the step releases energy. The surface after was relaxed from this path's end, and may not be in its lowest form.", "eV": {"r²SCAN+rVV10": -0.43, "HSE06-D3(BJ)": -0.54, "rev-vdW-DF2": -0.35, "RPBE": 0.33}, "agreement": "The slab's 3 methods with dispersion agree on the sign, and span 0.19 eV, or 44% of r²SCAN+rVV10's value. RPBE, without dispersion, has the opposite sign to r²SCAN+rVV10.", "zero_point_term_to_add_eV": {"r²SCAN+rVV10": -0.12}}, {"quantity": "reaction energy before anything leaves, with further reactions", "definition": "The energy of the path's end less that of the reactants apart. At the path's end the acid is a salt, with its proton on N160, 2.1 Å from the halide. It isn't that of the equation as written, since other bonds have changed too (in the path's end, N160–H165 formed).", "eV": {"r²SCAN+rVV10": -1.51, "HSE06-D3(BJ)": -1.61, "rev-vdW-DF2": -1.38, "RPBE": -0.03}, "agreement": "The slab's 3 methods with dispersion agree on the sign, and span 0.23 eV, or 15% of r²SCAN+rVV10's value.", "zero_point_term_to_add_eV": {"r²SCAN+rVV10": 0.05}}, {"quantity": "desorption energy of what leaves, with further reactions", "definition": "The energy of the products apart less that of the path's end. It includes the surface's relaxation afterwards, and no barrier to it was searched for. At the path's end the acid is a salt, with its proton on N160, 2.1 Å from the halide. It isn't that of the equation as written, since other bonds have changed too (in the path's end, N160–H165 formed).", "eV": {"rev-vdW-DF2": 1.02, "RPBE": 0.36}, "zero_point_term_to_add_eV": {"r²SCAN+rVV10": -0.17}}], "rate_constants": {"about": "log₁₀ of rates in s⁻¹ over one saddle at one site, by harmonic transition-state theory. Each takes its method's energies, and r²SCAN+rVV10's quantum vibrations of the atoms that the zero-point terms cover, with those under 50 cm⁻¹ raised to that. The spread is that of the methods with dispersion. It isn't the whole error, since tunnelling, other paths, anharmonic motion and the other atoms' entropy are left out. None is given where a barrier is too low for the theory, or from a molecule that the method binds by under 3kT. They haven't been checked against measurements, and aren't rates of growth or etching.", "tables": [{"of": "From the gas over saddle 1. It's for a free site and an ideal gas at 1 Torr, and holds while adsorbed molecules mostly desorb again. None is given where they would mostly fill the site.", "rates": [{"celsius": 300, "log10_per_second": {"r²SCAN+rVV10": 2.4, "HSE06-D3(BJ)": null, "rev-vdW-DF2": 1.6, "RPBE": -8.2}}, {"celsius": 400, "log10_per_second": {"r²SCAN+rVV10": 2.0, "HSE06-D3(BJ)": 2.5, "rev-vdW-DF2": 1.3, "RPBE": -7.1}, "spread_in_decades": 1.2}]}]}, "notes": ["Where two minima follow each other on the path, the saddle between them wasn't located. They can differ in conformation or in bonding.", "A separate search over sites and conformers found no product of this equation alone that lies more than 0.05 eV below this path's.", "DFT's first path began with a bond already parted or formed, and the way there raised its top to -0.29 eV from the reactants apart in r²SCAN+rVV10. It then tried the proposed paths that start whole and whose saddles lay below that. This record gives the second path. The first's last energy is -0.15 eV.", "HSE06-D3(BJ)'s exact exchange is on VASP's coarser grid (PRECFOCK = Fast). "], "states": {"about": "All of these are r²SCAN+rVV10's, unless a key names another method. An atom's number is its place in the cell, and a bonded neighbour is any atom within about 1.3 times the sum of the covalent radii, which at a saddle can be a mere contact. Energies count from the surface before the step, with any arriving gas far away. An imaginary wavenumber is from DFT's curvature along a direction that the optimiser's model gave, so its size is roughly a lower limit. Stiff vibrations are the harmonic ones above 1300 cm⁻¹, of the atoms around the reacting bonds alone. A slab's gap and edges are those of the whole thin slab at its k-points, surface states and underside included, so they aren't the material's own. Where a molecule has no bound empty level, its LUMO is a state of its box. The dipole is the whole cell's, and is positive where its positive end is on top. Bader's charges are from VASP's smooth valence density, in basins that critic2 found, and in tests lay up to 0.23 e from those of our DFT code (about 6% of Si's, and 10% of H's). Bader's charges are left out where their basins were doubtful, and on a slab with covalent bonds between like atoms, where their signs can mislead. Hirshfeld's are on another scale, and are usually several times smaller. ", "in_order": [{"state": "the surface before the step", "is": "a minimum", "lengths_Å": {"N163–H165": 1.01}, "stiff_vibrations_per_cm": [1543, 3456, 3557], "bonded_neighbours_Å": {"N163": "H165 1.01, H164 1.02, Ta159 2.03", "H165": "N163 1.01"}, "bader_charges_e": {"N163": -1.38, "H165": 0.4}, "hirshfeld_charges_e": {"N163": -0.37, "H165": 0.09}, "gap_eV": {"r²SCAN+rVV10": 3.38, "HSE06-D3(BJ)": 4.1}, "band_edges_from_the_vacuum_eV": {"r²SCAN+rVV10": {"highest_filled": -4.36, "lowest_empty": -0.98}, "HSE06-D3(BJ)": {"highest_filled": -4.96, "lowest_empty": -0.86}}, "dipole_e_Å": 0.65}, {"state": "the arriving gas", "is": "a molecule of Si₂Cl₆", "lengths_Å": {"Si172–Cl178": 2.03}, "bonded_neighbours_Å": {"Si172": "Cl179 2.03, Cl177 2.03, Cl178 2.03, Si174 2.33", "Cl178": "Si172 2.03"}, "hirshfeld_charges_e": {"Si172": 0.26, "Cl178": -0.09}, "homo_lumo_gap_eV": {"r²SCAN+rVV10": 6.09, "HSE06-D3(BJ)": 6.83}}, {"state": "the adsorbed complex", "is": "a minimum off the path, the lowest that was found with the gas whole, which may lie at another site", "energy_eV": -1.58, "lengths_Å": {"Si172–Cl178": 2.26, "Si172–N163": 1.79, "Si172–H165": 2.31}, "stiff_vibrations_per_cm": [1552, 3320, 3385], "bonded_neighbours_Å": {"N163": "H164 1.03, H165 1.03, Si172 1.79, Ta159 2.42", "H165": "N163 1.03", "Si172": "N163 1.79, Cl179 2.09, Cl178 2.26, Cl177 2.32, Si174 2.36", "Cl178": "Si172 2.26"}, "bader_charges_e": {"N163": -1.64, "H165": 0.47, "Si172": 2.28, "Cl178": -0.75, "sum over the atoms from the gas": -0.12}, "hirshfeld_charges_e": {"N163": -0.28, "H165": 0.09, "Si172": 0.28, "Cl178": -0.19}, "gap_eV": {"r²SCAN+rVV10": 3.03, "HSE06-D3(BJ)": 3.95}, "dipole_e_Å": -0.61}, {"state": "the path's start", "is": "a minimum", "energy_eV": -0.49, "lengths_Å": {"Si172–N163": 3.06, "N163–H165": 1.02, "Si172–Cl178": 2.05, "H165–Cl178": 2.85}}, {"state": "saddle 1", "is": "a saddle", "energy_eV": -0.46, "lengths_Å": {"Si172–N163": 2.69, "N163–H165": 1.02, "Si172–Cl178": 2.06, "H165–Cl178": 2.81}, "angles_deg": {"H165–N163–Si172": 83, "Cl178–Si172–N163": 82}, "stiff_vibrations_per_cm": [1534, 3377, 3471], "bonded_neighbours_Å": {"N163": "H164 1.02, H165 1.02, Ta159 2.17", "H165": "N163 1.02", "Si172": "Cl179 2.05, Cl178 2.06, Cl177 2.08, Si174 2.33", "Cl178": "Si172 2.06"}, "hirshfeld_charges_e": {"N163": -0.36, "H165": 0.06, "Si172": 0.27, "Cl178": -0.05}, "gap_eV": {"r²SCAN+rVV10": 3.0, "HSE06-D3(BJ)": 3.85}, "dipole_e_Å": 0.01}, {"state": "intermediate 1", "is": "a minimum", "energy_eV": -1.06, "lengths_Å": {"Si172–N163": 1.82, "N163–H165": 1.03, "Si172–Cl178": 2.21, "H165–Cl178": 2.6}}, {"state": "intermediate 2", "is": "a minimum", "energy_eV": -1.49, "lengths_Å": {"Si172–N163": 1.8, "N163–H165": 1.03, "Si172–Cl178": 2.3, "H165–Cl178": 2.64}}, {"state": "saddle 2", "is": "a saddle", "energy_eV": -0.7, "lengths_Å": {"Si172–N163": 1.67, "N163–H165": 2.58, "Si172–Cl178": 4.29, "H165–Cl178": 1.3}, "angles_deg": {"H165–N163–Si172": 104, "Cl178–Si172–N163": 61}, "imaginary_wavenumber_per_cm": 207, "stiff_vibrations_per_cm": [2750, 3425], "bonded_neighbours_Å": {"N163": "H164 1.02, Si172 1.67, Ta159 2.14", "H165": "Cl178 1.30", "Si172": "N163 1.67, Cl177 2.06, Cl179 2.09, Si174 2.34", "Cl178": "H165 1.30"}, "bader_charges_e": {"N163": -1.8, "H165": 0.33, "Si172": 2.43, "Cl178": -0.34}, "hirshfeld_charges_e": {"N163": -0.4, "H165": 0.1, "Si172": 0.29, "Cl178": -0.03}, "gap_eV": {"r²SCAN+rVV10": 2.81, "HSE06-D3(BJ)": 3.73}, "dipole_e_Å": 0.08}, {"state": "the path's end", "is": "a minimum", "energy_eV": -1.51, "lengths_Å": {"Si172–N163": 1.68, "N163–H165": 2.77, "Si172–Cl178": 4.43, "H165–Cl178": 2.14}, "stiff_vibrations_per_cm": [2930, 3272], "bonded_neighbours_Å": {"N163": "H164 1.03, Si172 1.68, Ta159 2.06", "H165": "N160 1.04", "Si172": "N163 1.68, Cl177 2.05, Cl179 2.07, Si174 2.34", "Cl178": "none"}, "bader_charges_e": {"N163": -1.79, "H165": 0.52, "Si172": 2.45, "Cl178": -0.81}, "hirshfeld_charges_e": {"N163": -0.39, "H165": 0.07, "Si172": 0.3, "Cl178": -0.41}, "gap_eV": {"r²SCAN+rVV10": 2.59, "HSE06-D3(BJ)": 3.48}, "dipole_e_Å": -0.03, "other_bonds_since_the_reactants": "N160–H165 formed"}, {"state": "the surface after the step", "is": "a minimum", "lengths_Å": {"Si172–N163": 1.67}, "stiff_vibrations_per_cm": [3440], "bonded_neighbours_Å": {"N163": "H164 1.02, Si172 1.67, Ta159 2.11", "Si172": "N163 1.67, Cl177 2.07, Cl179 2.08, Si174 2.33"}, "bader_charges_e": {"N163": -1.8, "Si172": 2.45}, "hirshfeld_charges_e": {"N163": -0.4, "Si172": 0.29}, "gap_eV": {"r²SCAN+rVV10": 2.89, "HSE06-D3(BJ)": 3.78}, "band_edges_from_the_vacuum_eV": {"r²SCAN+rVV10": {"highest_filled": -5.02, "lowest_empty": -2.13}, "HSE06-D3(BJ)": {"highest_filled": -5.61, "lowest_empty": -1.83}}, "dipole_e_Å": 0.11}, {"state": "the leaving gas", "is": "a molecule of HCl", "lengths_Å": {"H165–Cl178": 1.28}, "stiff_vibrations_per_cm": [2976], "bonded_neighbours_Å": {"H165": "Cl178 1.28", "Cl178": "H165 1.28"}, "bader_charges_e": {"H165": 0.3, "Cl178": -0.3}, "hirshfeld_charges_e": {"H165": 0.11, "Cl178": -0.11}, "homo_lumo_gap_eV": {"r²SCAN+rVV10": 7.8, "HSE06-D3(BJ)": 8.31}}]}, "structures": {"about": "Positions in Å of the reacting groups and the atoms that hold them, with the vacuum along +z. The slab is periodic in its plane, so two bonded atoms may be printed a cell apart. The minima and saddles are r²SCAN+rVV10's.", "the path's start": "Ta159 2.09 9.07 16.32; N160 1.39 7.41 17.18; N163 3.95 8.08 16.72; H164 4.76 8.55 16.31; H165 3.92 7.17 16.25; Si172 5.47 6.12 18.50; Cl173 6.15 8.20 21.22; Si174 5.17 8.24 19.41; Cl175 6.18 9.70 18.37; Cl176 3.26 8.76 19.89; Cl177 6.52 4.97 19.82; Cl178 3.75 5.05 18.15; Cl179 6.61 6.16 16.80", "saddle 1": "Ta159 2.09 9.03 16.31; N160 1.31 7.39 17.14; N163 3.93 7.93 16.69; H164 4.74 8.43 16.34; H165 3.88 7.11 16.08; Si172 5.24 6.25 18.34; Cl173 5.89 8.06 21.38; Si174 5.03 8.23 19.54; Cl175 6.11 9.69 18.57; Cl176 3.11 8.81 19.87; Cl177 6.28 5.03 19.67; Cl178 3.59 5.06 17.98; Cl179 6.54 6.29 16.75", "saddle 2": "Ta159 2.02 9.19 16.34; N160 1.27 7.83 17.60; N163 3.81 8.04 16.56; H164 4.09 7.63 15.67; H165 2.55 5.81 16.85; Si172 5.05 7.94 17.68; Cl173 6.10 7.63 21.06; Si174 4.42 7.86 19.93; Cl175 3.49 9.59 20.49; Cl176 3.17 6.30 20.35; Cl177 6.27 6.32 17.32; Cl178 2.43 4.57 17.21; Cl179 6.33 9.59 17.72"}, "notes_on_the_results": {"doubts": ["The path's start lies 1.09 eV above the adsorbed complex. No path up to it was converged, so a higher saddle may lie there. Or a much easier way may start from that complex.", "By the path's end, N160–H165 formed too. The equation doesn't show that, and the energies include it."]}, "run_times": ["search for the lowest product with the learned potential PET-MAD and D3(BJ), 6 runs (165 to 179 atoms): 507 to 1,334 s each on 16 vCPUs (AMD EPYC, Intel Xeon).", "first guesses at the step's saddles with the learned potential PET-MAD and D3(BJ), 6 runs (165 to 179 atoms): 619 to 1,499 s each on 16 vCPUs (AMD EPYC, Intel Xeon).", "relaxations with a learned potential, and not DFT, 7 runs (163 to 179 atoms): 26 to 55 s each on one shared H100.", "checks of the proposed structures with the learned potential PET-MAD and D3(BJ), 7 runs (165 to 179 atoms): 49 to 763 s each on 8 vCPUs (AMD EPYC, Intel Xeon).", "r²SCAN+rVV10 relaxation in VASP, with the learned potential PET-MAD choosing the steps (159 atoms): 1,488 s on 16 vCPUs (AMD EPYC).", "r²SCAN+rVV10 single point in VASP, after a rough start in RPBE, 50 runs (159 to 179 atoms): 268 to 1,816 s each on 32 vCPUs (AMD EPYC, Intel Xeon).", "r²SCAN+rVV10 relaxation of a molecule in VASP, with the learned potential PET-MAD choosing the steps, 5 runs (2 to 8 atoms): 52 to 668 s each on 8 vCPUs (AMD EPYC, Intel Xeon).", "r²SCAN+rVV10 single point of a molecule in VASP, after a rough start in RPBE, 5 runs (2 to 8 atoms): 107 to 684 s each on 8 vCPUs (AMD EPYC).", "r²SCAN+rVV10 relaxation in VASP, with the learned potential PET-MAD choosing the steps, 37 runs (163 to 179 atoms): 318 to 2,125 s each on 32 vCPUs (AMD EPYC, Intel Xeon).", "search for the step's paths with the learned potential PET-MAD and D3(BJ) (179 atoms): 10,701 s on 16 vCPUs (AMD EPYC).", "searches for saddles and their ends with a learned potential, and not DFT, 3 runs (179 atoms): 33 to 564 s each on one shared H100.", "turning groups about their bonds, with no energies: 4 s on 4 vCPUs (Intel Xeon).", "r²SCAN+rVV10 search for saddles and their ends in VASP, with the learned potential PET-MAD choosing the steps, 4 runs (179 atoms): 7,386 to 17,918 s each on 32 vCPUs (AMD EPYC, Intel Xeon).", "rev-vdW-DF2 single point in VASP, after a rough start in RPBE, 12 runs (171 to 179 atoms): 297 to 1,411 s each on 16 vCPUs (AMD EPYC, Intel Xeon).", "RPBE single point in VASP, after a rough start in RPBE, 12 runs (171 to 179 atoms): 189 to 1,004 s each on 16 vCPUs (AMD EPYC, Intel Xeon).", "HSE06-D3(BJ) single point in VASP, after a rough start in RPBE, 12 runs (171 to 179 atoms): 688 to 3,264 s each on 32 vCPUs (AMD EPYC, Intel Xeon).", "rev-vdW-DF2 single point of a molecule in VASP, after a rough start in RPBE, 3 runs (2 to 8 atoms): 26 to 82 s each on 8 vCPUs (AMD EPYC, Intel Xeon).", "RPBE single point of a molecule in VASP, after a rough start in RPBE, 3 runs (2 to 8 atoms): 18 to 45 s each on 8 vCPUs (AMD EPYC, Intel Xeon).", "HSE06-D3(BJ) single point of a molecule in VASP, after a rough start in RPBE, 3 runs (2 to 8 atoms): 24 to 70 s each on 8 vCPUs (AMD EPYC, Intel Xeon).", "r²SCAN+rVV10 force constants by finite differences in VASP, 13 runs (171 to 179 atoms): 1,961 to 12,808 s each on 32 vCPUs (AMD EPYC, Intel Xeon).", "r²SCAN+rVV10 force constants by finite differences in VASP, 3 runs (2 to 8 atoms): 221 to 2,089 s each on 8 vCPUs (AMD EPYC, Intel Xeon)."]}